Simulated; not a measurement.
{"formula": "RbMnThS3", "space_group": "Cmcm", "property": "band gap", "method": {"name": "HSE06, without phonons or spin–orbit coupling", "program": "dft", "known_error": "In our tests HSE06 and r²SCAN disagreed on which magnets are half-metals, as on Co₂MnSi and Co₂FeSi, and we have no test of one spin's gap against measurement."}, "notes": ["HSE06 exaggerates a metal's splitting of the spins, and can make a half-metal of one that really has no such gap, or no moments.", "The calculation keeps the crystal's symmetry, so it could miss a gap that needs orbitals or charges to order, or atoms to pair.", "The remaining notes are on the crystal's structure and ground state.", "Without a U, r²SCAN+rVV10 can turn an insulating sulfide or selenide with moments into a metal, as r²SCAN did GaV₄S₈ in our tests, though most such metals had no gap in HSE06 either.", "r²SCAN+rVV10 can give a metal moments that are too large, or that the real one lacks, and can choose the wrong order."], "caution": "The crystal's structure or ground state is in some doubt; see the notes after the results.", "values": {"band_gap_eV": 0.0, "gap_of_one_spin_eV": 3.0}, "structure": {"cell": {"a": 4.136, "b": 14.32, "c": 10.715}, "sites": [["Rb", "4c", 0, 0.2616, 0.25], ["Mn", "4c", 0, 0.534, 0.25], ["Th", "4a", 0, 0, 0], ["S", "4c", 0, 0.9445, 0.25], ["S", "8f", 0, 0.3753, 0.5643]], "relaxed_in": "r²SCAN+rVV10", "starting_structure": "a calculated one from the Open Quantum Materials Database"}, "ground_state": {"method": "r²SCAN+rVV10", "program": "dft", "energy_above_hull_meV_per_atom": 63, "band_gap_eV": 0.0, "band_gap_with_spin_orbit_eV": 0.0, "magnetic_order": "ferromagnetic", "kind_of_order_is_decided_in_this_method": false}, "notes_on_the_results": {"notes": ["The valence and conduction bands overlap, by at least 0.62 eV.", "It is a half-metal in HSE06: the majority spin has a gap of 3.00 eV, with the Fermi level about 2.7 eV above the gap's lower edge.", "In r²SCAN+rVV10 it is a half-metal too.", "The remaining notes are on the crystal's structure and ground state.", "The magnetic order is undecided, since the lowest states are too close to rank with confidence."]}, "run_times": {"this_property": ["HSE06 single point with band energies (12 atoms, 81 k-points, bands at 9 k-points, spin-polarised): 2.0 min on 16 vCPUs (Intel Xeon).", "HSE06 single point with band energies (12 atoms, 81 k-points, bands at 9 k-points, spin-polarised): 72 s on 32 vCPUs (Intel Xeon).", "PBEsol+U single point, 2 runs (12 atoms, 10 k-points, spin-polarised): 11 s each on 4 vCPUs (Intel Xeon).", "PBEsol+U search for the lowest filling of the orbitals (12 atoms, 10 k-points, spin-polarised, light settings): 20 s on 4 vCPUs (Intel Xeon).", "Together these used 74 vCPU-minutes."]}}